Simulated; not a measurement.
{"formula": "Co2FeO4", "space_group": "Imma", "property": "phonon spectrum", "method": {"name": "harmonic phonons by finite displacements in r²SCAN+U", "program": "The DFT code for the forces and phonopy 4.13 for the interpolation, with our own scripts for the force constants and sums", "known_error": "In our tests of r²SCAN on magnetic insulators, mostly with a U, the highest optical frequency at Γ, without any longitudinal shift, was typically 1% from the measured one and at worst 35% (17 crystals), and the entropy, which lacks the spins' part, up to 22% too low (4)."}, "notes": ["The force constants are from frozen waves at 6 distinct wavevectors, on a superlattice that is at least 11 Å across.", "Its magnetic state has less symmetry than its space group, as has any distortion that comes with it, which can split modes, and where it makes two kinds of one named point, the softer is listed.", "The LO–TO splitting is from Born charges and ε∞ found by perturbation theory with PBEsol+U, on the crystal as relaxed in PBEsol+U, with a U of 3.32 eV on Co and 3.5 eV on Fe, so the longitudinal modes and the highest frequency are less sure than the rest.", "The sums over the modes are given whether or not the crystal survives to each temperature, and leave out anharmonicity, thermal expansion and the spins' part.", "The forces are those of its calculated ferrimagnetic order at 0 K.", "An instability between the calculated wavevectors could be missed, as could a weak one to a uniform strain.", "The Debye temperature is that of a Debye spectrum with the same mean frequency, and can lie far from the usual one, which rests on the sound waves.", "The dispersion's lines are in the reciprocal axes of the conventional cell, and run from Γ up to the wave that doubles the primitive cell. A point with * is interpolated, which is least sure for the lowest branches, and can make a real mode imaginary. At ζ = 0 the longitudinal modes have their shift for that direction. The moments make some equivalent directions unlike. Each line is only one of those, and its indices don't say which.", "Wavevectors q are in the reciprocal axes of the conventional cell.", "The remaining notes are on the crystal's structure and ground state.", "In our tests on oxides, the gap in r²SCAN with a U missed measured ones by 0.5 eV on average, and was about as often too wide as too narrow.", "r²SCAN+U can choose the wrong magnetic order, or give one to a crystal that really has none."], "caution": "Some of these results are doubtful; see the notes after them.", "structure": {"cell": {"a": 5.822, "b": 5.88, "c": 8.279}, "sites": [["Co", "4c", 0.25, 0.25, 0.25], ["Co", "4e", 0, 0.25, 0.6229], ["Fe", "4a", 0, 0, 0], ["O", "8h", 0, 0.0299, 0.2437], ["O", "8i", 0.2329, 0.25, 0.0171]], "relaxed_in": "r²SCAN+U (U = 2.3 eV on Co and 2.5 eV on Fe)", "starting_structure": "a calculated one from the Materials Project"}, "values": {"has_imaginary_modes": false, "highest_frequency_cm-1": 682, "optical_frequencies_at_gamma_cm-1": [157, 158, 168, 183, 193, 195, 199, 201, 202, 256, 286, 318, 356, 360, 366, 368, 395, 403, 404, 410, 411, 448, 456, 468, 474, 481, 488, 493, 496, 497, 501, 573, 577, 587, 588, 591, 597, 669, 682], "frequencies_at_zone_boundary_cm-1": {"q = (1/2, 0, 1/2)": [93, 98, 136, 143, 148, 167, 178, 195, 195, 221, 236, 265, 272, 283, 288, 308, 316, 370, 378, 380, 414, 422, 430, 433, 440, 454, 456, 470, 477, 482, 528, 529, 538, 540, 556, 569, 575, 583, 622, 633, 666, 673], "q = (0, 1/2, 1/2)": [95, 100, 125, 130, 172, 186, 193, 198, 204, 231, 248, 250, 260, 273, 286, 328, 331, 378, 390, 399, 405, 433, 435, 436, 440, 441, 475, 476, 478, 482, 483, 498, 510, 550, 558, 567, 583, 593, 614, 634, 669, 681], "q = (0, 0, 1)": [110, 124, 140, 165, 165, 175, 185, 200, 203, 223, 237, 261, 278, 282, 283, 288, 343, 361, 374, 400, 402, 425, 435, 446, 450, 453, 454, 459, 466, 502, 503, 530, 547, 549, 561, 565, 575, 593, 596, 626, 652, 675], "q = (1/2, 1/2, 0)": [130, 130, 140, 141, 188, 188, 190, 191, 228, 228, 244, 245, 270, 270, 286, 286, 323, 324, 389, 395, 426, 430, 436, 439, 456, 458, 461, 462, 476, 479, 538, 538, 544, 546, 553, 557, 571, 572, 628, 629, 653, 654]}, "dispersion_cm-1": {"(ζ, 0, 0)": {"ζ = 0": [0, 0, 0, 157, 158, 168, 183, 195, 195, 199, 202, 214, 256, 286, 318, 357, 360, 366, 368, 395, 403, 404, 410, 411, 448, 459, 468, 474, 481, 488, 496, 497, 501, 542, 573, 577, 588, 591, 597, 647, 669, 682], "ζ = 1/2*": [78, 117, 153, 155, 159, 164, 181, 185, 189, 214, 217, 265, 278, 281, 299, 301, 319, 362, 374, 399, 403, 421, 430, 435, 438, 451, 462, 473, 474, 486, 524, 537, 538, 543, 560, 561, 579, 586, 612, 637, 658, 672], "ζ = 1": [110, 124, 140, 165, 165, 175, 185, 200, 203, 223, 237, 261, 278, 282, 283, 288, 343, 361, 374, 400, 402, 425, 435, 446, 450, 453, 454, 459, 466, 502, 503, 530, 547, 549, 561, 565, 575, 593, 596, 626, 652, 675]}, "(0, ζ, 0)": {"ζ = 0": [0, 0, 0, 158, 160, 168, 183, 193, 195, 199, 201, 202, 256, 286, 346, 356, 360, 366, 368, 395, 404, 410, 411, 433, 448, 456, 474, 481, 488, 493, 496, 497, 501, 523, 573, 577, 587, 589, 591, 640, 669, 682], "ζ = 1/2*": [94, 116, 131, 159, 177, 178, 188, 209, 210, 212, 231, 236, 238, 304, 310, 315, 320, 373, 392, 402, 414, 421, 422, 436, 451, 454, 460, 477, 477, 485, 494, 508, 513, 546, 566, 571, 580, 581, 614, 634, 667, 674], "ζ = 1": [110, 124, 140, 165, 165, 175, 185, 200, 203, 223, 237, 261, 278, 282, 283, 288, 343, 361, 374, 400, 402, 425, 435, 446, 450, 453, 454, 459, 466, 502, 503, 530, 547, 549, 561, 565, 575, 593, 596, 626, 652, 675]}, "(0, 0, ζ)": {"ζ = 0": [0, 0, 0, 157, 158, 168, 183, 193, 195, 199, 201, 203, 273, 286, 318, 356, 360, 368, 376, 395, 404, 404, 410, 430, 448, 456, 468, 474, 481, 493, 494, 496, 497, 537, 573, 577, 587, 591, 596, 637, 672, 682], "ζ = 1/2*": [77, 79, 133, 143, 166, 174, 178, 179, 192, 203, 209, 229, 282, 287, 305, 336, 360, 369, 376, 401, 404, 411, 415, 421, 451, 454, 457, 475, 482, 487, 501, 504, 524, 536, 566, 583, 588, 590, 595, 634, 661, 681], "ζ = 1": [110, 124, 140, 165, 165, 175, 185, 200, 203, 223, 237, 261, 278, 282, 283, 288, 343, 361, 374, 400, 402, 425, 435, 446, 450, 453, 454, 459, 466, 502, 503, 530, 547, 549, 561, 565, 575, 593, 596, 626, 652, 675]}}, "density_of_states": {"bin_width_cm-1": 40, "percent_of_modes": [0, 1, 3, 6, 10, 6, 5, 6, 4, 6, 10, 12, 6, 8, 8, 4, 5, 0]}, "mean_frequency_cm-1": 386, "mean_frequency_by_element_cm-1": {"Co": 271, "Fe": 253, "O": 476}, "debye_temperature_of_the_mean_frequency_K": 740, "widest_gap_cm-1": 0, "zero_point_energy_meV_per_atom": 71.7, "vibrational_free_energy_meV_per_atom": {"50 K": 72, "100 K": 71, "200 K": 64, "298 K": 51, "600 K": -24, "1000 K": -179}, "vibrational_entropy_J_per_K_mol_atoms": {"50 K": 0.5, "100 K": 2.9, "200 K": 9.6, "298 K": 16.1, "600 K": 30.9, "1000 K": 43.0}, "isochoric_heat_capacity_J_per_K_mol_atoms": {"50 K": 1.6, "100 K": 5.9, "200 K": 13.9, "298 K": 18.5, "600 K": 23.0, "1000 K": 24.2}, "isochoric_specific_heat_at_298_K_J_per_g_K": 0.544, "mean_on_site_force_constant_N_per_m": {"Co": 316, "Fe": 258, "O": 229}, "rms_displacement_along_one_axis_at_298_K_Å": {"Co": 0.062, "Fe": 0.066, "O": 0.068}, "rms_displacement_along_one_axis_at_0_K_Å": {"Co": 0.037, "Fe": 0.039, "O": 0.051}, "rms_displacement_by_axis_at_298_K_Å": {"Co": {"a": 0.06, "b": 0.063, "c": 0.061}, "Fe": {"a": 0.07, "b": 0.062, "c": 0.067}, "O": {"a": 0.067, "b": 0.07, "c": 0.068}}}, "measured": ["Measured on FeCo2O4 (Fd-3m): heat capacity 150 J/(mol K) (298 K).", "Measured on FeCo2O4 (spinel, Fd-3m): heat capacity 34.27 cal/(mol K) (298 K).", "Measured on FeCo2O4 (spinel, Fd-3m): heat capacity 34.27 cal/(mol K), or 20.48 J/(K·mol of atoms) (298 K).", "Measured on FeCo2O4 (Fd-3m): standard entropy 30 cal/(mol K) (298 K)."], "ground_state": {"method": "r²SCAN+U", "program": "dft", "energy_above_hull_meV_per_atom": 29, "magnetic_order": "ferrimagnetic"}, "notes_on_the_results": {"notes": ["The optical frequencies at Γ are without the shift of the longitudinal modes, which takes none above the highest.", "The zone's boundary is listed only where a wave doubles the cell. The softest mode there has 49% of its kinetic energy on Fe, 27% on Co and 25% on O, and moves the atoms mostly along b. Fe moves furthest.", "The spectrum has no gap wider than 6 cm⁻¹.", "Its d or f orbitals are ordered, and how its modes split depends on which of their states the search found."]}, "run_times": {"this_property": ["r²SCAN+U single point, 119 runs (spin-polarised): from 28 s (14 atoms, 192 k-points) to 5.9 min (28 atoms, 96 k-points) on 16 vCPUs, summing to 3.7 h.", "PBEsol+U single point, 6 runs (14 atoms, spin-polarised): from 5 s (48 k-points, light settings) to 20 s (384 k-points) on 4 vCPUs, summing to 74 s.", "PBEsol+U search for the lowest filling of the orbitals, 2 runs (14 atoms, 16 k-points, spin-polarised, light settings): 4 to 88 s each on 4 vCPUs.", "PBEsol+U relaxation (14 atoms, 5×5×5 k-mesh, spin-polarised, 7 steps): 47 s on 4 vCPUs (Intel Xeon 6975P-C).", "PBEsol+U single point with band energies, 3 runs (14 atoms, 300 k-points, spin-polarised): from 15 s (bands at 24 k-points) to 42 s (bands at 11 k-points) on 4 vCPUs, summing to 97 s.", "PBEsol+U DFPT permittivity and Born charges with their ground state (14 atoms, 192 k-points, further k-points of its own for the field's response, spin-polarised): 4.4 min on 4 vCPUs (Intel Xeon 6975P-C).", "phonopy, phonon spectrum and thermal properties from given force constants (14 atoms): 29 s on 4 vCPUs (Intel Xeon).", "phonopy, phonon density of states from given force constants (14 atoms): 14 s on 4 vCPUs (Intel Xeon).", "phonopy, phonon dispersion from given force constants (14 atoms): 3 s on 4 vCPUs (Intel Xeon).", "Together these used 60 vCPU-hours."]}}